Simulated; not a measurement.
{"formula": "Ba3As2P", "space_group": "P-62m", "property": "effective masses", "method": {"name": "r²SCAN+rVV10 without spin–orbit coupling or phonons, as the bare bands' conductivity masses, averaged over each edge's carriers at 300 K", "program": "The DFT code and BoltzTraP2 26.3.1", "known_error": "In our tests against HSE06 with spin–orbit coupling, r²SCAN's mean masses were 8% off for the electrons of 12 semiconductors and 13% off for the holes of nine, which were mostly too light."}, "notes": ["A carrier's mass is the harmonic mean over directions.", "The distance to the next band is the least at one k-point, among the states within 0.1 eV of the edge.", "Spin–orbit coupling splits a degenerate valence top, and can make the holes' density-of-states mass lighter."], "caution": "The crystal's structure or ground state is in some doubt; see the notes after the results.", "structure": {"cell": {"a": 8.61, "c": 6.492}, "sites": [["Ba", "3f", 0.2983, 0, 0], ["Ba", "3g", 0.6453, 0, 0.5], ["As", "4h", "1/3", "2/3", 0.1951], ["P", "2e", 0, 0, 0.3267]], "relaxed_in": "r²SCAN+rVV10", "starting_structure": "a calculated one from the Open Quantum Materials Database"}, "values": {"electron_mass_mₑ": 0.3, "electron_masses_by_direction_mₑ": {"in the ab plane": 0.94, "along c": 0.13}, "electron_density_of_states_mass_mₑ": 0.45, "effective_density_of_conduction_states_at_300_K_per_cm3": 7.6e+18, "conduction_bottom_at": "A", "distance_to_the_next_conduction_band_eV": 0.61, "hole_mass_mₑ": 1.5, "hole_masses_by_direction_mₑ": {"in the ab plane": 2.6, "along c": 0.84}, "hole_density_of_states_mass_mₑ": 2.2, "effective_density_of_valence_states_at_300_K_per_cm3": 8.2e+19, "valence_top_at": "Γ", "distance_to_the_next_valence_band_eV": 0.0}, "ground_state": {"method": "r²SCAN+rVV10", "program": "dft", "energy_above_hull_meV_per_atom": 9, "magnetic_order": "none"}, "notes_on_the_results": {"notes": ["Two bands meet at the valence top.", "The remaining notes are on the crystal's structure and ground state.", "At its size, the gap in r²SCAN+rVV10 is typically 20 to 40% too narrow, by our tests, and can be under half the real one."]}, "run_times": {"this_property": ["r²SCAN+rVV10 single point with band energies (12 atoms, 80 k-points, bands at 20 k-points): 33 s on 4 vCPUs (AMD EPYC).", "r²SCAN+rVV10 single point with band energies, 5 runs (12 atoms, 80 k-points): from 26 s (bands at 113 k-points) to 51 s (bands at 320 k-points) on 16 vCPUs (AMD EPYC), summing to 3.0 min.", "BoltzTraP2, band interpolation and Boltzmann transport (12 atoms, 6 bands, 355 irreducible k-points): 11 s on 4 vCPUs (Intel Xeon).", "Together these used 51 vCPU-minutes."]}}